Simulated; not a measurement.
{"formula": "BaZn2(SeO3)2Cl2", "space_group": "R-3m", "property": "refractive index and optical absorption", "method": {"name": "r²SCAN by independent particles, moved to HSE06's gap, without excitons, local fields, phonons or spin–orbit coupling", "program": "dft", "known_error": "In our tests on 54 crystals with direct gaps over 1.2 eV, it missed the refractive index measured below the gap by 3% on average, while Abbe numbers were about a quarter too high, and absorption near the edge was often only half the measured."}, "notes": ["The remaining notes are on the crystal's structure and ground state.", "The gap in r²SCAN is typically 20 to 30% too narrow, by our tests."], "structure": {"cell": {"a": 5.512, "c": 24.672}, "sites": [["Ba", "3a", 0, 0, 0], ["Zn", "6c", 0, 0, 0.2327], ["Se", "6c", 0, 0, 0.4261], ["Cl", "6c", 0, 0, 0.1416], ["O", "18h", 0.1568, 0.8432, 0.3929]], "relaxed_in": "r²SCAN", "starting_structure": "a calculated one from the Open Quantum Materials Database"}, "values": {"refractive_index_at_long_wavelengths": 1.84, "electronic_permittivity": 3.39, "refractive_index_at_589_nm": 1.87, "refractive_index_at_589_nm_by_polarisation": {"across c": 1.89, "along c": 1.84}, "birefringence_at_long_wavelengths": 0.049, "birefringence_at_589_nm": 0.054, "abbe_number": 41, "onset_of_direct_absorption_at_1_per_μm_eV": 5.81, "onset_above_band_gap_eV": 0.12, "onset_of_direct_absorption_at_10_per_μm_eV": 6.26, "direct_absorption_at_589_nm_per_μm": 0, "efficiency_of_an_ideal_solar_cell_0.5_μm_thick_by_direct_absorption_percent": 0.0}, "ground_state": {"method": "r²SCAN", "program": "dft", "energy_above_hull_meV_per_atom": 0, "magnetic_order": "none"}, "notes_on_the_results": {"notes": ["Every transition is moved up by 0.99 eV, which makes the least direct gap 5.81 eV, as in HSE06. The band gap in HSE06 is 5.70 eV, and without phonons nothing is absorbed between the two.", "The transition across r²SCAN's least direct gap, at Γ, is allowed: its Kane energy 2|p|²/m is 1.47 eV, as a mean over polarisations (0.00 across c and 4.4 along c).", "The polarisations' onsets lie close together: their spread, from where one reaches 1 per μm to where all do, is 0.07 eV.", "Up to 13 eV, the mean ε₂, smoothed by 0.1 eV, has 5 peaks, of which the lowest in energy and the most prominent are 3.6 at 6.6 eV, 3.9 at 7.6 eV, 3.9 at 8.8 eV and 4.4 at 11.3 eV.", "The onsets share the error of HSE06's gap. In our tests on crystals other than halides to which it gave 4 to 6 eV, HSE06 missed 14 measured band gaps by 0.4 eV on average, nearly always too narrow, and 28 edges of absorption by as much, either way."]}, "run_times": {"this_property": ["HSE06 single point with band energies (13 atoms, 36 k-points, bands at 5 k-points): 21 s on 16 vCPUs (AMD EPYC).", "r²SCAN single point with independent-particle optics (13 atoms, 108 k-points, 108 bands, k·p interpolation between the k-points): 38 s on 4 vCPUs (AMD EPYC).", "r²SCAN single point with independent-particle optics (13 atoms, 108 k-points, 1 k-point for the optics, 33 empty bands): 13 s on 4 vCPUs (AMD EPYC).", "Together these used 9.0 vCPU-minutes."]}}